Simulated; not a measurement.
{"formula": "SrSnTeSe", "space_group": "Pmm2", "property": "orbital make-up of the electronic states", "method": {"name": "r²SCAN+rVV10, with Löwdin's projections of the states", "program": "our DFT code", "known_error": "In our tests on 61 crystals, our DFT code and VASP agreed within 0.05 eV on a centre and 1 point on a share nine times in ten, but another choice of orbitals often changes a share by 10 to 60% of itself, and typically moves a centre by 0.1 eV, or by 0.3 for an early metal's d and 0.7 for a metal's p."}, "notes": ["Our DFT code projects the states on free atoms' orbitals, made orthogonal by Löwdin's method, and our own script averages over energy, so counts and shares are approximate.", "A shell's centre is the mean energy of the middle 80% of its filled states, over all its element's atoms, and its marks are the means around their 10% and 90% points. Its count includes its share of the bonds, so a formally empty shell has one too.", "Energies are from the valence-band top, and states are counted down to −17 eV. A shell may have gaps between its marks, so its centre is a mean and needn't be a level. Weight in a distant band can pull a mark far out, and the centre too.", "The shares of the highest filled and the lowest empty state are means over any states that are degenerate with them. Those within 0.3 eV can differ, since a flatter band nearby can outweigh that state.", "The rest of the states lies in shells that aren't named, such as most elements' outer s, or in no orbital, as between the atoms. Most metals' empty p shells aren't projected on, so their neighbours' counts and shares take in part of that weight.", "The empty d shell of Sr is projected on for the shares, and not for the counts.", "The d shell of Sr is wide enough to take in part of the neighbours' states, so its weight in the filled states can be too high.", "These states are calculated without spin–orbit coupling, which would split Se 4p, Sn 5p and Te 5p.", "The remaining notes are on the crystal's structure and ground state.", "Without spin–orbit coupling, a narrow gap in r²SCAN+rVV10 of a compound of Sb, Te, Hg or Tl can be too wide as well as too narrow.", "With spin–orbit coupling a gap in r²SCAN+rVV10 is usually too narrow, so it needn't be nearer the real one than the gap without."], "values": {"filled_shells": {"Sn 5s": {"electrons_per_atom": 1.9, "centre_eV": -6.12, "lower_mark_eV": -8.8, "upper_mark_eV": -1.0}, "Sn 5p": {"electrons_per_atom": 1.9, "centre_eV": null, "lower_mark_eV": null, "upper_mark_eV": -1.2}, "Te 5s": {"electrons_per_atom": 1.8, "centre_eV": -11.05, "lower_mark_eV": -11.2, "upper_mark_eV": -9.4}, "Te 5p": {"electrons_per_atom": 5.0, "centre_eV": -2.45, "lower_mark_eV": -4.0, "upper_mark_eV": -1.3}, "Se 4p": {"electrons_per_atom": 4.8, "centre_eV": -2.67, "lower_mark_eV": -4.8, "upper_mark_eV": -1.4}}, "shares_within_0.3_eV_of_the_valence_band_top_percent": {"Sn 5s": 30, "Te 5p": 29, "Se 4p": 14, "Sn 5p": 13, "Sr 4d": 11, "Te 5s": 1, "the rest": 2}, "shares_within_0.3_eV_of_the_conduction_band_bottom_percent": {"Sn 5p": 75, "Se 4p": 6, "Sn 5s": 2, "Sr 4d": 2, "Te 5p": 2, "Te 5s": 1, "the rest": 13}, "shares_of_the_highest_filled_state_percent": {"Sn 5s": 36, "Te 5p": 32, "Sr 4d": 15, "Se 4p": 9, "Sn 5p": 7, "the rest": 1}, "shares_of_the_lowest_empty_state_percent": {"Sn 5p": 76, "Se 4p": 6, "Sn 5s": 2, "Sr 4d": 1, "Te 5p": 1, "Te 5s": 1, "the rest": 12}}, "structure": {"cell": {"a": 4.448, "b": 6.304, "c": 4.709}, "sites": [["Sr", "1a", 0, 0, 0], ["Sn", "1d", 0.5, 0.5, 0.4305], ["Te", "1c", 0.5, 0, 0.4968], ["Se", "1b", 0, 0.5, 0.0512]], "relaxed_in": "r²SCAN+rVV10", "starting_structure": "a calculated one from the Alexandria database"}, "ground_state": {"method": "r²SCAN+rVV10", "program": "our DFT code", "energy_above_hull_meV_per_atom": 112, "magnetic_order": "none"}, "notes_on_the_results": {"notes": ["Part of Sn 5p lies far down, among the s bands, which pull its lower mark down to −10.3 eV, and can pull its centre too, which comes out at −3.55 eV, so neither is given as a value."]}, "run_times": {"this_property": ["Our DFT code, r²SCAN+rVV10 single point with density of states, 2 runs (4 atoms, 210 k-points, 1,404-point k-mesh for the density of states): 16 to 17 s each on 16 vCPUs (AMD EPYC).", "Of these, the runs added for the analysis of the shells (methods run: r²SCAN+rVV10) used 4.3 vCPU-minutes.", "Of these, the runs added for the analysis of the band edges (methods run: r²SCAN+rVV10) used 4.5 vCPU-minutes.", "A calculation may also rest on runs that weren't added for it."]}}